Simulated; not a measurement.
{"formula": "Sc3IrAg2", "space_group": "Cmmm", "property": "Bader charges", "method": {"name": "r²SCAN, with Bader's analysis of the density", "program": "our DFT code", "known_error": "In our tests on over 100 crystals, our DFT code's and VASP's mean charges of an element differed by 0.01 e in the median, and by about 0.3 e at most, in perchlorates, where our DFT code's match a calculation with all the electrons."}, "notes": ["Sites are numbered by element in the order of the structure's list, and are given only where an element's atoms differ by 0.05 e or more.", "A Bader charge is not an oxidation state: in a salt it's usually smaller, and in an alloy it also counts how the atoms share the space.", "Our own script averages the atoms' charges, and gives any maximum of the density on a bond between two like atoms of a non-metal or metalloid to those atoms.", "Electrons between the atoms, as in an electride, count as an atom's unless the density has a maximum there.", "The values leave out spin–orbit coupling."], "values": {"mean_charges_e": {"Sc": 1.58, "Ir": -2.2, "Ag": -1.27}, "charges_of_unlike_sites_e": {"Ag1": -1.14, "Ag2": -1.43, "Ag3": -1.25}, "mean_basin_volumes_Å3": {"Sc": 11.1, "Ir": 28.3, "Ag": 25.4}}, "structure": {"cell": {"a": 4.69, "b": 14.042, "c": 6.826}, "sites": [["Sc", "4k", 0, 0, 0.2366], ["Sc", "8n", 0, 0.3285, 0.2317], ["Ir", "4i", 0, 0.1649, 0], ["Ag", "2b", 0.5, 0, 0], ["Ag", "2c", 0.5, 0, 0.5], ["Ag", "4j", 0, 0.1666, 0.5]], "relaxed_in": "r²SCAN", "starting_structure": "a calculated one from the Alexandria database"}, "ground_state": {"method": "r²SCAN", "program": "our DFT code", "energy_above_hull_meV_per_atom": 9, "magnetic_order": "none"}, "run_times": {"this_property": ["Our DFT code, r²SCAN single point with Bader charges (12 atoms, 384 k-points): 42 s on 4 vCPUs (AMD EPYC)."]}}